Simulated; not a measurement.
{"formula": "NaS2", "space_group": "I-42d", "property": "point defect", "of": {"defect": "P on S's site", "site": ["S", "16e", 0.1171, 0.6468, 0.6483]}, "method": {"name": "r²SCAN supercell at one k-point, searched from several starting structures in PBEsol, corrected for its size, and set against HSE06's band edges", "program": "VASP 6.6.1, with our DFT code for the band edges and the permittivity, and pydefect 0.10.1 for the correction", "known_error": "Twenty-four acceptors' levels were 0.26 eV from measured ones on average, and mostly too deep, and localised holes were up to 0.8 eV too deep; formation energies were 0.5 eV off for Schottky and Frenkel pairs, nearly all in halides, and a like calculation of neutral oxygen vacancies was 0.8 eV off."}, "notes": ["Charges from +1 to −1 were calculated, in a supercell of 48 atoms whose images lie 9.6 Å apart. There, at one mean-value k-point, away from Γ, VASP relaxed eleven defect structures with PBEsol, and then, with r²SCAN, the best at each charge that the defect held. A relaxation stops, often at its first step in the second functional, once it is predicted to gain under 4 meV more in the first or 8 meV in the second, and that gain is counted. One that runs out of steps may have up to 50 meV left. The size correction (after Kumagai and Oba) uses a static permittivity of 8.0 to 8.7 by axis. Of two sites it is on the one that is lowest at a charge of −1, by 1.43 eV in PBEsol. Its other charges were started only there, and on another site its levels may differ.", "The remaining notes are on the crystal's structure and ground state.", "The gap in r²SCAN is typically 20 to 30% too narrow, by our tests."], "caution": "Some of these results are doubtful; see the notes after them.", "values": {"host_band_gap_eV": 3.09, "stable_charges": [1, 0, -1], "transition_levels": [{"charges": "+1/0", "above_valence_band_eV": null, "below_conduction_band_eV": null}, {"charges": "0/-1", "above_valence_band_eV": 1.63, "below_conduction_band_eV": 1.46, "kind": "hole localised at the defect"}], "formation_energy_with_fermi_level_at_valence_band_top_eV": {"+1": 1.59, "0": 1.94, "-1": 3.58}, "formation_energy_with_fermi_level_in_mid_gap_eV": 1.94, "growth_for_these_energies": {"favours_the_defect": "most", "chemical_potentials_from_elements_at_0_K_eV": {"P": -2.08, "S": -0.01}, "in_equilibrium_with": ["solid Na₂S₅ from the Materials Project", "solid Na₃PS₄ from the Materials Project"]}, "unpaired_electrons": {"+1": 0, "0": 1, "-1": 0}, "capture_of_a_carrier": {"charge_before": 0, "captures": "electron", "zero_phonon_line_eV": 1.46, "relaxation_energy_eV": 0.48, "mean_phonon_energy_meV": 41, "huang_rhys_factor": 11.6, "classical_barrier_to_nonradiative_capture_eV": 0.5, "emission_peak_if_radiative_eV": 0.98, "emission_width_at_300_K_eV": 0.41}}, "structure": {"cell": {"a": 9.622, "c": 11.714}, "sites": [["Na", "8c", 0, 0, 0.1747], ["Na", "8d", 0.2708, 0.25, 0.125], ["S", "16e", 0.0325, 0.2531, 0.2968], ["S", "16e", 0.1171, 0.6468, 0.6483]], "relaxed_in": "r²SCAN", "starting_structure": "a measured one from the Crystallography Open Database"}, "ground_state": {"method": "r²SCAN", "program": "our DFT code", "energy_above_hull_meV_per_atom": 0, "magnetic_order": "none"}, "notes_on_the_results": {"notes": ["Aligned by the mean electrostatic potential, HSE06's valence-band top lies 0.46 eV below r²SCAN's, and its conduction-band bottom 0.33 eV above r²SCAN's, whose gap is 2.31 eV with the supercell's settings. Unless it is said below, a deep level stays put while those edges move, so its depth changes by that edge's shift.", "The level (+1/0) isn't settled, since if the localised hole comes out too deep, it comes out too near the valence band. The crossing (+1/−1) doesn't depend on that, and lies 0.99 eV above the valence-band top. At the level (0/−1) the hole is localised on a bonded pair of S that were 2.06 Å apart. Its energy is taken from the orbital that it empties, in the distorted cell with that orbital filled, since r²SCAN would spread it out, and moves with the valence-band top from r²SCAN to HSE06.", "At a charge of −1, it has 3 S at 2.05 to 2.18 Å, where S had 2 S at 2.07 Å, and lies 0.8 Å off the site, and 2 S atoms have moved 1.0 to 1.1 Å off their sites. At a charge of +1, it has 3 S at 2.01 to 2.18 Å, where S had 2 S at 2.07 Å, and lies 0.4 Å off the site, and one S atom has moved 1.0 Å towards the defect's site. At a charge of 0 the defect has the localised hole. It is shared by two S that were already bonded, and hold 40% and 32% of its orbital. Their bond shortens from 2.06 to 1.99 Å. The first S's 2 bonds to Na, of 2.90 to 3.10 Å, lengthen by between 0.19 and 0.28 Å.", "At a charge of 0 the defect can capture an electron from the conduction-band bottom, which frees 1.46 eV. The atoms then move, by 3.5 amu^½ Å in mass-weighted distance, and give 0.48 eV to phonons, so the emission peaks at 0.98 eV. Of that relaxation, 0.25 eV is the correction for the cell's size, mostly for the ions' polarisation beyond it. The motion and its forces are only those within the cell. By the forces that set off that motion, the phonons' mean energy is 41 meV, and so the Huang–Rhys factor is 12. That makes the band 0.33 eV wide at half its height in the cold, and 0.41 eV at 300 K. The two states' parabolas cross 0.50 eV up, which is the classical barrier to capture without light. Any error in HSE06's gap passes into these energies. Stiff modes rule the phonons' mean energy, so the Huang–Rhys factor is a lower bound. The electron is taken from its band's edge, though by this method it first traps itself in this crystal, by 0.69 eV, which would lower the zero-phonon line by as much. In our tests in GaN, this method's emission peaks were 0.15 to 0.9 eV too low.", "By this method a hole also traps itself in the perfect crystal, by 0.40 eV, so no more than the rest of its depth binds it to the defect.", "These numbers aren't settled, and are only for information. Counted from the valence-band top, the runs put the level (+1/0) at 0.35 eV.", "Only the nearest neighbours are listed, so longer bonds may be left out. HSE06 often makes so wide a gap too narrow, by a few tenths of an eV or, in the widest, by over 2 eV, so levels may lie further from one edge or both than is given, and one just inside the true gap may be missed. The edges' error also passes into the formation energies of charged states, and of those with a shallow or localised carrier."]}, "run_times": {"this_property": ["Our DFT code, r²SCAN single point (24 atoms, 16 k-points): 11 s on 4 vCPUs (Intel Xeon).", "Our DFT code, HSE06 single point with band energies (24 atoms, 16 k-points, bands at 5 k-points): 3.3 min on 16 vCPUs (Intel Xeon).", "Our DFT code, r²SCAN single point with band energies (24 atoms, 45 k-points, bands at 4 k-points): 13 s on 4 vCPUs (Intel Xeon).", "Our DFT code, r²SCAN DFPT Γ-point phonons, permittivity and Born charges with their ground state (24 atoms, 3×3×3 k-mesh, further k-points of its own for the field's response): 56 s on 16 vCPUs (Intel Xeon).", "pydefect, finite-size charge corrections, 25 runs: 2 to 3 s each on 4 vCPUs (Intel Xeon), summing to 54 s.", "Its runs, timed or not, include those on the perfect crystal, and any on an element, but not those behind its hull of competing phases."]}}